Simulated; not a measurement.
{"formula": "TiCoPtZn", "space_group": "F-43m", "property": "magnetic ground state among collinear orders", "method": {"name": "r²SCAN", "program": "dft", "known_error": "On metals of V to Ni other than oxides and halides in our tests, it told rightly whether a magnet has a net moment or is an antiferromagnet in 82 of 96, made strong magnets' net moments 14% too large on average, and gave moments to 13 of 22 that have no magnetic order. Its competing phases and elements may have used any of our builds. Put on one zero, their energies agreed within 0.13 meV per atom in nine of ten, but about one magnetic run in fifty ended in another state."}, "notes": ["The moments are spins alone, and a site's is that within a sphere whose radius is about 0.4 of its atom's shortest bond.", "The values with spin–orbit coupling rest on a further run, with no atom moved and the spins started along c. All the others leave it out.", "Plain r²SCAN's moments in the antiferromagnetic metals that we tested were about right where the measured ones are large, but 1 to 2 μB too high where those are about 2 μB or less. Plain r²SCAN also gives moments, small or large, to many metals that have no magnetic order."], "caution": "Some of these results are doubtful; see the notes after them.", "structure": {"cell": {"a": 6.036}, "sites": [["Ti", "4a", 0, 0, 0], ["Co", "4c", 0.25, 0.25, 0.25], ["Pt", "4d", 0.75, 0.75, 0.75], ["Zn", "4b", 0.5, 0.5, 0.5]], "relaxed_in": "r²SCAN", "starting_structure": "a calculated one from the Alexandria database"}, "values": {"magnetic_order": "antiferromagnetic", "kind_of_order_is_decided_in_this_method": true, "net_moment_μB_per_formula_unit": 0.0, "site_moments_μB": {"Co": [1.6, -1.6], "Pt": [0.07, -0.07]}, "with_spin_orbit": {"sizes_of_spin_moments_μB": {"Co": 1.6}}, "without_it_on_the_same_k_points": {"sizes_of_spin_moments_μB": {"Co": 1.6}}, "list_of_orders": [{"order": "the ground state's order (spins opposed in 2/3 of the Co–Co pairs at 4.27 Å and none at 6.04 Å)", "energy_meV_per_magnetic_atom": -48}, {"order": "parallel spins", "energy_meV_per_magnetic_atom": 0}, {"order": "spins opposed in 2/3 of the Co–Co pairs at 4.27 Å and 1/3 at 6.04 Å", "energy_meV_per_magnetic_atom": 18.3}, {"order": "spins opposed in half of the Co–Co pairs at 4.27 Å and all at 6.04 Å", "energy_meV_per_magnetic_atom": 179}]}, "ground_state": {"method": "r²SCAN", "program": "dft", "energy_above_hull_meV_per_atom": 0}, "notes_on_the_results": {"notes": ["By their coarse meshes of k-points, the list's energies can be several meV off.", "Spins are opposed in 2/3 of the Co–Co pairs at 4.27 Å and in none at 6.04 Å. The spins form alternating (100) layers, 3.0 Å apart.", "This is the lowest state found from five collinear starts. The list's distances and energies, per Co, are from rougher runs with fewer k-points, on the structure relaxed from parallel spins. With the full k-points, and relaxed only where that promised a gain, this state lies 48 meV per Co below parallel spins. Relaxing this order promised next to no gain, so its structure is the one to which the parallel start relaxed. The list leaves out the state without moments, which lies at +460."]}}